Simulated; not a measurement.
{"formula": "FrAsH", "space_group": "C2/m", "property": "refractive index and optical absorption", "method": {"name": "r²SCAN+rVV10 by independent particles, moved to HSE06's gap, without excitons, local fields, phonons or spin–orbit coupling", "program": "dft", "known_error": "In our tests on 54 crystals with direct gaps over 1.2 eV, it missed the refractive index measured below the gap by 3% on average, while Abbe numbers were about a quarter too high, and absorption near the edge was often only half the measured."}, "notes": ["Local fields, which are strong in a molecule or a molecular ion, would lower the index most along its bonds, and can halve the birefringence.", "The onsets share the error of HSE06's gap. In our tests on 150 semiconductors to which it gave 1 to 4 eV, HSE06 missed the measured gap by 0.3 eV on average, and was up to about 1 eV too narrow in ionic ones.", "Coordinates of k are in the reciprocal axes of the conventional cell.", "The remaining notes are on the crystal's structure and ground state.", "Nearly all the compounds of Fr from which the hull is built are copies of like elements' compounds, so a missing competing phase is likelier than usual."], "caution": "Some of these results are doubtful; see the notes after them.", "structure": {"cell": {"a": 12.036, "b": 5.817, "c": 5.01, "beta": 84.49}, "sites": [["Fr", "4i", 0.1363, 0, 0.1885], ["As", "4i", 0.4258, 0, 0.3436], ["H", "4i", 0.3334, 0, 0.58]], "relaxed_in": "r²SCAN+rVV10", "starting_structure": "a guess, made by putting other elements into another crystal's structure, with its cell estimated from like compounds, by learned potentials and a fit to DFT's volumes"}, "values": {"refractive_index_at_long_wavelengths": 2.23, "electronic_permittivity": 4.98, "refractive_index_at_589_nm": 2.41, "refractive_index_at_589_nm_by_polarisation": {"at 38° from c": 2.23, "along b": 2.37, "at 33° from a": 2.63}, "birefringence_at_long_wavelengths": 0.27, "birefringence_at_589_nm": 0.401, "abbe_number": null, "onset_of_direct_absorption_at_1_per_μm_eV": 1.56, "onset_above_band_gap_eV": 0.51, "onset_of_direct_absorption_at_10_per_μm_eV": 3.15, "direct_absorption_at_589_nm_per_μm": 1.8, "efficiency_of_an_ideal_solar_cell_0.5_μm_thick_by_direct_absorption_percent": 16.4}, "ground_state": {"method": "r²SCAN+rVV10", "program": "dft", "energy_above_hull_meV_per_atom": 0, "magnetic_order": "none"}, "notes_on_the_results": {"notes": ["Every transition is moved up by 0.47 eV, which makes the least direct gap 1.36 eV, as in HSE06. The band gap in HSE06 is 1.04 eV, and without phonons nothing is absorbed between the two.", "The transition across r²SCAN+rVV10's least direct gap, at the zone-boundary point k = (1, 0, 0), is forbidden or nearly so: its Kane energy 2|p|²/m is under 0.01 eV. The first transition at that point whose mean Kane energy is 1 eV or more lies 1.36 eV higher.", "Some polarisation reaches 1 per μm at 1.50 eV, and at 2.45 eV all of them do, a spread of 0.95 eV. The first polarisation lies along b and the last at 31° from a, 90° apart.", "Up to 8 eV, the mean ε₂, smoothed by 0.1 eV, has peaks of 11 at 4.9 eV and 4.8 at 7.2 eV.", "Light of 589 nm lies above the direct gap, so the index there is the real part of a complex one, which we haven't tested and which can change fast with the wavelength. The mean index rises by 0.2186 from 656 to 486 nm, for an Abbe number of 6.5, which doesn't count, since the crystal absorbs at or near those wavelengths.", "Sunlight (AM1.5G) offers 45.9 mA/cm² above the band gap of 1.04 eV, of which a film 500 nm thick on a mirror, with no reflection at its front, absorbs 24.3 by direct transitions. With only the radiative loss of a perfect absorber with that gap, a film's efficiency would be 16.4%. With so indirect a gap a real film also absorbs with a phonon's help, as silicon does, and could be far more efficient.", "The remaining notes are on the crystal's structure and ground state.", "At its size, the gap in r²SCAN+rVV10 is typically 20 to 40% too narrow, by our tests, and can be under half the real one."]}, "run_times": {"this_property": ["HSE06 single point with band energies (6 atoms, 90 k-points, bands at 5 k-points): 16 s on 16 vCPUs (AMD EPYC).", "r²SCAN+rVV10 single point with independent-particle optics, 2 runs (6 atoms, 192 k-points): 20 s (1 k-point for the optics, 11 empty bands) and 9.4 min (32 empty bands, k·p interpolation between the k-points) on 4 vCPUs (AMD EPYC).", "Together these used 43 vCPU-minutes."]}}